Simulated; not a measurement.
{"formula": "Ti3O5", "space_group": "C2/c", "property": "Bader charges", "method": {"name": "r²SCAN+U (U = 1.4 eV on Ti), with Bader's analysis of the density", "program": "our DFT code", "known_error": "In our tests on over 100 crystals, our DFT code's and VASP's mean charges of an element differed by 0.01 e in the median, and by about 0.3 e at most, in perchlorates, where our DFT code's match a calculation with all the electrons."}, "notes": ["Sites are numbered by element in the order of the structure's list, and are given only where an element's atoms differ by 0.05 e or more.", "A Bader charge is not an oxidation state: in a salt it's usually smaller, and in an alloy it also counts how the atoms share the space.", "Our own script averages the atoms' charges, and gives any maximum of the density on a bond between two like atoms of a non-metal or metalloid to those atoms.", "The remaining notes are on the crystal's structure and ground state.", "r²SCAN+U can choose the wrong magnetic order, or give one to a crystal that really has none.", "A U can give moments to a compound with one d electron that really has none, as it does the metal SrVO₃, and VO₂, whose ions really pair."], "caution": "The crystal's structure or ground state is in some doubt; see the notes after the results.", "structure": {"cell": {"a": 10.406, "b": 5.056, "c": 7.191, "beta": 112.79}, "sites": [["Ti", "4a", 0, 0, 0], ["Ti", "8f", 0.1324, 0.4899, 0.227], ["O", "4e", 0, 0.1877, 0.25], ["O", "8f", 0.0744, 0.3348, 0.942], ["O", "8f", 0.1849, 0.147, 0.6538]], "relaxed_in": "r²SCAN+U (U = 1.4 eV on Ti)", "starting_structure": "a measured one from the Crystallography Open Database"}, "values": {"mean_charges_e": {"Ti": 2.17, "O": -1.3}, "charges_of_unlike_sites_e": {"Ti1": 2.34, "Ti2": 2.09}, "mean_basin_volumes_Å3": {"Ti": 7.8, "O": 12.8}}, "ground_state": {"method": "r²SCAN+U", "program": "our DFT code", "energy_above_hull_meV_per_atom": 5, "magnetic_order": "ferromagnetic", "kind_of_order_is_decided_in_this_method": false}, "notes_on_the_results": {"notes": ["The remaining notes are on the crystal's structure and ground state.", "The crystal lies 5 meV per atom above another structure of this formula, one from the Materials Project in space group C2/m.", "The magnetic order is undecided, since the lowest states are too close to rank with confidence."]}, "run_times": {"this_property": ["Our DFT code, r²SCAN+U single point with Bader charges (16 atoms, 480 k-points, spin-polarised): 94 s on 16 vCPUs (Intel Xeon)."]}}